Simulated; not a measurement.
{"formula": "CaCuMg30O32", "space_group": "P4/mmm", "property": "relaxed structure and formation energy", "method": {"name": "r²SCAN+U (U = 3 eV on Cu)", "program": "dft", "known_error": "On oxides, oxysalts and halides of mono- and divalent Cu in our tests, each left out of the fit of its elements' energies, it missed measured formation enthalpies by 0.02 eV per atom on average. Its competing phases and elements may have used any of our builds. Put on one zero, their energies agreed within 0.13 meV per atom in nine of ten, but about one magnetic run in fifty ended in another state."}, "notes": ["A learned potential took the relaxation's first steps, and DFT finished it. No distortion of lower symmetry was looked for, except any that an order of spins or orbitals brings, so the crystal may be unstable against one.", "The hull is built from a list of measured and predicted phases of these elements, in the same method. Most of those were relaxed by a learned potential and then loosely by DFT, which in a few left the potential's cell as it was.", "The energies of the metals with a U, and of O₂, F₂ and Cl₂, each have a shift that is fitted to measured formation enthalpies.", "A label such as Mg1 counts that element's sites, in the structure's order.", "The formation energy is relative to fcc Ca, Cu's fitted energy, hcp Mg and O₂'s fitted energy.", "Our list of phases has no other structure of this formula, so none was compared.", "The relaxed crystal is itself among the listed phases, one from the Materials Project.", "In our tests on ten oxides and oxychlorides of divalent Cu, the gap in r²SCAN with a U missed measured ones by 0.4 eV on average, and was from 1.0 too narrow to 0.4 too wide.", "r²SCAN+U can choose the wrong magnetic order, or give one to a crystal that really has none."], "caution": "Some of these results are doubtful; see the notes after them.", "structure": {"cell": {"a": 8.479, "c": 8.413}, "sites": [["Ca", "1a", 0, 0, 0], ["Cu", "1b", 0, 0, 0.5], ["Mg", "1c", 0.5, 0.5, 0], ["Mg", "1d", 0.5, 0.5, 0.5], ["Mg", "2e", 0, 0.5, 0.5], ["Mg", "2f", 0, 0.5, 0], ["Mg", "4j", 0.253, 0.253, 0], ["Mg", "4k", 0.2497, 0.2497, 0.5], ["Mg", "8s", 0.2542, 0, 0.2543], ["Mg", "8t", 0.2504, 0.5, 0.2506], ["O", "2g", 0, 0, 0.2671], ["O", "2h", 0.5, 0.5, 0.2502], ["O", "4i", 0, 0.5, 0.251], ["O", "4l", 0.2617, 0, 0], ["O", "4m", 0.2586, 0, 0.5], ["O", "4n", 0.2521, 0.5, 0], ["O", "4o", 0.2512, 0.5, 0.5], ["O", "8r", 0.2495, 0.2495, 0.25]], "relaxed_in": "r²SCAN+U (U = 3 eV on Cu)", "before_relaxation": {"source": "a calculated one from the Materials Project", "space_group": "P4/mmm", "cell": {"a": 8.582, "c": 8.51}, "sites": [["Ca", "1a", 0, 0, 0], ["Cu", "1b", 0, 0, 0.5], ["Mg", "1c", 0.5, 0.5, 0], ["Mg", "1d", 0.5, 0.5, 0.5], ["Mg", "2e", 0, 0.5, 0.5], ["Mg", "2f", 0, 0.5, 0], ["Mg", "4j", 0.253, 0.253, 0], ["Mg", "4k", 0.2493, 0.2493, 0.5], ["Mg", "8s", 0.2541, 0, 0.2544], ["Mg", "8t", 0.2503, 0.5, 0.2508], ["O", "2g", 0, 0, 0.2666], ["O", "2h", 0.5, 0.5, 0.2501], ["O", "4i", 0, 0.5, 0.2512], ["O", "4l", 0.2614, 0, 0], ["O", "4m", 0.2593, 0, 0.5], ["O", "4n", 0.2522, 0.5, 0], ["O", "4o", 0.2511, 0.5, 0.5], ["O", "8r", 0.2493, 0.2493, 0.2498]]}}, "values": {"formation_energy_eV_per_atom": -2.965, "energy_above_hull_meV_per_atom": 20, "band_gap_eV": 2.15, "density_g_per_cm3": 3.69, "volume_Å3_per_atom": 9.45, "magnetic_order": "antiferromagnetic", "kind_of_order_is_decided_in_this_method": true, "net_moment_μB_per_formula_unit": 0.0, "dimensions_of_bonding": 3, "is_polar": false, "nearest_neighbours_Å": {"Cu–O": 1.96, "Mg–O": 2.02, "Ca–O": 2.22}, "neighbours": {"Ca": "6 O (4 at 2.22 and 2 at 2.25 Å) [CaO₆ octahedron]", "Cu": "6 O (2 at 1.96 and 4 at 2.19 Å) [CuO₆ octahedron, uneven bonds]", "Mg1, Mg2, Mg3, Mg4, Mg5, Mg6 and Mg7": "6 O at 2.02 to 2.16 Å [MgO₆ octahedron, angles 88 to 95°]", "Mg8": "6 O (1 at 2.10, 1 at 2.11 and 4 at 2.12 Å) [MgO₆ octahedron]", "O1": "1 Cu at 1.96 Å, 4 Mg at 2.16 Å and 1 Ca at 2.25 Å", "O2, O3, O6, O7 and O8": "6 Mg at 2.08 to 2.14 Å", "O4": "5 Mg (1 at 2.02, 2 at 2.14 and 2 at 2.15 Å) and 1 Ca at 2.22 Å", "O5": "5 Mg (1 at 2.05, 2 at 2.07 and 2 at 2.12 Å) and 1 Cu at 2.19 Å"}, "shortest_distances_of_other_pairs_Å": {"Mg–Mg": 2.94, "Cu–Mg": 2.99, "Ca–Mg": 3.03}, "lowest_mixture_of_other_formulas": [{"formula": "MgO", "space_group": "Fm-3m", "share_of_atoms": 0.938, "formation_energy_eV_per_atom": -3.047, "structure_is_from": "the Materials Project"}, {"formula": "Ca2CuO3", "space_group": "Immm", "share_of_atoms": 0.037, "formation_energy_eV_per_atom": -2.476, "structure_is_from": "the Materials Project"}, {"formula": "CaCu3O4", "space_group": "Pm-3n", "share_of_atoms": 0.025, "formation_energy_eV_per_atom": -1.446, "structure_is_from": "the Materials Project"}], "energy_above_that_mixture_meV_per_atom": 20}, "notes_on_the_results": {"notes": ["Through its 6 O, Ca shares edges with 12 Mg, and corners with 2 Cu and 4 Mg. Through its 6 O, Cu shares edges with 12 Mg, and corners with 2 Ca and 4 Mg. Through its 6 O, each Mg shares edges with 0 to 1 Ca, 0 to 1 Cu and 10 to 12 Mg, and corners with 0 to 2 Ca, 0 to 2 Cu and 4 to 6 Mg (Mg–O–Mg 174 to 180°).", "The spins lie 8.4 Å or more apart and hardly couple, so they would be paramagnetic at all but the lowest temperatures.", "Occupations of the d shells' natural orbitals, out of 1 for each spin, with U = 3 eV on Cu: Cu, majority 1.00 × 4, 0.99 and minority 1.00 × 4, 0.32.", "The electrons with a U may settle in several states, and this is the lowest that a search found in this cell.", "Whether the band gap is direct is left open, since the calculated cell, of 128 atoms, is nearly 64 copies of a smaller one, whose bands it folds together."]}, "run_times": {"relaxation_and_ground_state": ["The learned potential PET-MAD, first guess at the structure, which DFT may not use (64 atoms): 13 s on 4 vCPUs (AMD EPYC).", "r²SCAN+U single point, 14 runs (spin-polarised): from 11 s (64 atoms, 3×3×3 k-mesh, light settings) to 2.0 min (128 atoms, 75 k-points) on 16 vCPUs, summing to 9.9 min.", "r²SCAN+U single point (64 atoms, 3×3×3 k-mesh, light settings): 29 s on 4 vCPUs (Intel Xeon).", "r²SCAN+U search for the lowest filling of the orbitals (64 atoms, 4 k-points, spin-polarised, light settings): 84 s on 4 vCPUs (Intel Xeon).", "r²SCAN+U search for the lowest filling of the orbitals (128 atoms, 4 k-points, spin-polarised, light settings): 44 s on 16 vCPUs (Intel Xeon).", "r²SCAN+U relaxation (64 atoms, 3×3×3 k-mesh, spin-polarised, 6 steps): 35 s on 16 vCPUs (Intel Xeon).", "r²SCAN+U single point with band energies, 3 runs (128 atoms, 75 k-points, spin-polarised): from 4.0 min (bands at 48 k-points) to 7.9 min (bands at 56 k-points) on 16 vCPUs, summing to 19 min.", "Together these used 8.1 vCPU-hours."]}}